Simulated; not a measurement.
{"formula": "Ba4Pt2Cl", "space_group": "R-3m", "property": "relaxed structure and formation energy", "method": {"name": "r²SCAN+rVV10", "program": "our DFT code", "known_error": "On layered crystals in our tests, it missed measured formation enthalpies by 0.08 eV per atom and volumes by 1.9% on average. Its competing phases and elements may have used any of our builds. Put on one zero, their energies agreed within 0.13 meV per atom in nine of ten, but about one magnetic run in fifty ended in another state."}, "notes": ["A learned potential took the relaxation's first steps, and DFT finished it. No distortion of lower symmetry was looked for, except any that an order of spins or orbitals brings, so the crystal may be unstable against one.", "The values with spin–orbit coupling rest on a further run, with no atom moved. All the others leave it out. In our tests on six compounds, our DFT code and VASP differed by 0.01 eV per atom on average in the coupling's effect on the formation energy.", "The hull is built from a list of measured and predicted phases of these elements, in the same method. Most of those were relaxed by a learned potential and then loosely by DFT, which in a few left the potential's cell as it was.", "In our tests the cohesive energies of 22 transition metals missed by 0.4 eV per atom on average, and a compound carries its elements' errors in proportion.", "The states at the Fermi level are averaged over about 0.1 eV.", "A label such as Ba1 counts that element's sites, in the structure's order.", "The formation energy is relative to bcc Ba, fcc Pt and Cl₂ molecules.", "Our list of phases has no other structure of this formula, so none was compared."], "structure": {"cell": {"a": 4.498, "c": 45.415}, "sites": [["Ba", "6c", 0, 0, 0.1223], ["Ba", "6c", 0, 0, 0.2865], ["Pt", "6c", 0, 0, 0.4179], ["Cl", "3a", 0, 0, 0]], "relaxed_in": "r²SCAN+rVV10", "before_relaxation": {"source": "a calculated one from the Alexandria database", "space_group": "R-3m", "cell": {"a": 4.583, "c": 46.153}, "sites": [["Ba", "6c", 0, 0, 0.1229], ["Ba", "6c", 0, 0, 0.2856], ["Pt", "6c", 0, 0, 0.4188], ["Cl", "3a", 0, 0, 0]]}}, "values": {"formation_energy_eV_per_atom": -1.209, "energy_above_hull_meV_per_atom": 0, "cohesive_energy_eV_per_atom": 4.42, "band_gap_eV": 0.0, "states_at_fermi_level_per_eV_per_atom": 0.44, "unenhanced_sommerfeld_coefficient_mJ_per_K2_per_mol_of_atoms": 1.04, "density_g_per_cm3": 6.1, "volume_Å3_per_atom": 37.89, "magnetic_order": "none", "formation_energy_with_spin_orbit_eV_per_atom": -1.165, "band_gap_with_spin_orbit_eV": 0.0, "states_at_fermi_level_with_spin_orbit_per_eV_per_atom": 0.46, "dimensions_of_bonding": 2, "is_polar": false, "nearest_neighbours_Å": {"Ba–Pt": 3.11, "Ba–Cl": 3.36}, "neighbours": {"Ba1": "3 Pt at 3.11 Å", "Ba2": "3 Pt at 3.11 Å and 3 Cl at 3.36 Å", "Pt": "6 Ba at 3.11 Å [octahedron]", "Cl": "6 Ba at 3.36 Å [ClBa₆ octahedron, angles 84 to 96°]"}, "lowest_mixture_of_other_formulas": [{"formula": "Ba2Pt", "space_group": "R-3m", "share_of_atoms": 0.429, "formation_energy_eV_per_atom": -0.668, "structure_is_from": "Alexandria"}, {"formula": "Ba3Pt2", "space_group": "R-3", "share_of_atoms": 0.357, "formation_energy_eV_per_atom": -0.743, "structure_is_by_analogy": true}, {"formula": "BaCl2", "space_group": "Pnma", "share_of_atoms": 0.214, "formation_energy_eV_per_atom": -3.03, "structure_is_from": "the Materials Project"}], "energy_above_that_mixture_meV_per_atom": -9}, "notes_on_the_results": {"notes": ["Through its 3 Cl, Ba2 shares edges with 3 Ba, and corners with 9 Ba (Ba–Cl–Ba 84 to 180°). That count leaves out Pt.", "The strongest bonds, judged by their lengths, form layers, and the shortest contact between those is Ba–Ba at 4.80 Å.", "The relaxed crystal is itself among the listed phases, one from Alexandria.", "No moments survive from a start with parallel spins. The first, coarse run had moments, which died in the relaxation."]}, "run_times": {"relaxation_and_ground_state": ["The learned potential PET-MAD, first guess at the structure, which DFT may not use (7 atoms): 11 s on 4 vCPUs (AMD EPYC).", "Our DFT code, r²SCAN+rVV10 single point, 3 runs (7 atoms): from 10 s (128 k-points, light settings) to 18 s (128 k-points, spin-polarised, light settings) on 4 vCPUs (Intel Xeon), summing to 41 s.", "Our DFT code, r²SCAN+rVV10 relaxation, 2 runs (7 atoms): 14 s (432 k-points, 4 steps) and 22 s (169 k-points, spin-polarised, 5 steps) on 16 vCPUs (Intel Xeon).", "Our DFT code, r²SCAN+rVV10 single point with band energies (7 atoms, 196 k-points, bands at 104 k-points): 26 s on 16 vCPUs (Intel Xeon).", "Our DFT code, r²SCAN+rVV10 single point with density of states (7 atoms, 100 k-points, 800-point k-mesh for the density of states): 8 s on 16 vCPUs (Intel Xeon).", "Our DFT code, r²SCAN+rVV10+SOC single point with density of states (7 atoms, 100 k-points, 800-point k-mesh for the density of states): 10 s on 16 vCPUs (AMD EPYC).", "Together these used 25 vCPU-minutes."]}}